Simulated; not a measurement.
{"step": "Co(CO)3(NO)* → Co(CO)3* + NO*", "covered_by": "N(CH3)2*, 3 in the cell, or 2.6 a nm²", "face": "CoSi(100)", "about": "Part of a network of reactions for the thermal atomic layer deposition of CoSi on itself. The slab was cut from the crystal at rev-vdW-DF2's lattice (a = 4.419 Å), and is 7.5 Å thick, with its lowest 50% of atoms held and Co and Si outermost. In rev-vdW-DF2 it had the lowest surface energy, by only 1 to 3%, of 29 endings of 6 low-index faces that aren't polar, each in its smallest cell, at chemical potentials midway between those of the film's equilibria with its two neighbouring solids. In rev-vdW-DF2's tests of this slab with Cl, CO and an adatom, a finer k-mesh than the energies' moved an energy of adsorption by up to 0.008 eV (0.5%), a wider cell (where the site was the same) by 0.005 eV (0.3%), and more held layers by 0.01 eV (0.7%), where the percentages are of those energies' mean size. The clean slab has no moment in rev-vdW-DF2, but r²SCAN+rVV10 has a magnetic state that is 20 meV an atom lower, which isn't used.", "method": "Plane-wave PAW DFT in our DFT code. rev-vdW-DF2 made the structures and vibrations, from starts that learned potentials proposed, and r²SCAN+rVV10, optB88-vdW and RPBE are single points on those structures. optB88-vdW is close kin to rev-vdW-DF2, so their agreement shows little. RPBE has no dispersion, so it binds large fragments too weakly, to the slab and to each other. A star marks what is adsorbed. Energies are electronic, with no zero-point energy unless they say so. PET-MAD ran with D3 dispersion. The slab is Co48Si48, with its lowest 48 atoms held, in a cell of 1.17 nm² by 25 Å, with a dipole correction. Its k-mesh is 2×2 shifted for structures and 3×3 for energies, which are extrapolated from a Gaussian smearing of 0.2 eV. Each energy had a search for lower electronic states. rev-vdW-DF2's also tested for a magnet, and the other methods have spin only where it found one. In a bond or a structure the slab's atoms are marked (s) and the layer's (l), and z is from the slab's highest atom under the layer alone. Atoms count as bonded within 1.22 times the sum of their covalent radii plus 0.1 Å, and hollows of different stacking aren't told apart. Wavenumbers are with the slab held still, so by the reduced mass the stretch of a bond to one of its atoms is too low, by up to about half where that atom is much the lighter. The layer is held still too, so the stretch of a heavy atom's bond to one of its light atoms can be several times too low. The layer's copies are spectators, and whatever the equation names is added to them. Every structure has that same count, which stay whole on the slab but are arranged anew, and its energy is taken against the layer alone, as its own search arranged it, which needn't be the lowest way. What is added can squeeze the spectators into the rest of a small cell, which can cost more than on a wide face at this coverage. Only a metal atom that is added, bare or in a complex, may bond to spectators, and not if one of its ligands is their like. Any other bond to one counts as another species, and so as another step. Whether such a layer would form, or last at a process's temperature, isn't tested here. Each reactant and product is at its lowest found, in a cell of its own with the whole layer. But Co(CO)3(NO)* was sought by landing the free molecule, so a lower form may lie behind a barrier. A path may pass through such a form, and the values still count from the given one.", "the_layer_alone_in_rev-vdW-DF2": {"copies_by_their_bonds": {"N to 1 Co and 1 Si": 3}}, "search": "The learned potential PET-MAD began 18 scans and 40 guesses with the bonds half made, tried tops in 96 further arrangements of the spectators, and refined the lowest. DFT tried 3 of its lowest paths, and a lower one may exist. Moves between sites, of the spectators too, are taken to be faster than the step.", "known_errors": ["Against 15 barriers of small molecules on Ru, Rh, Ir and NiAl, derived from measurements (three are those of functionals that match molecular beams, one of them RPBE), the mean absolute error was 0.41 eV (46% of the mean size) in rev-vdW-DF2, 0.50 (55%) in r²SCAN+rVV10, 0.35 (39%) in optB88-vdW and 0.16 (18%) in RPBE. On average rev-vdW-DF2 put the 7 from the gas 0.56 eV (77%) too low, the 5 splittings on the surface 0.29 eV (31%) too low and the 3 recombinations 0.28 eV (22%) too high. In rev-vdW-DF2, 29 differences between them of over 0.2 eV (0.87 on average) were 58% off, and 86% had the right sign. So rev-vdW-DF2 missed our pass mark (0.2 eV and 25%, with differences under 50% off and 85% right in sign). RPBE met it. Trends between faces are barely tested. No measured case had a halogen, a precursor or a large ligand, or was on Mo or a silicide.", "In all 26 whole reactions that were checked against tabulated enthalpies (of metal halides, carbonyls and RuO₄), all four methods put the way from the gaseous precursor to the film too far uphill, by a mean 1.6 to 1.9 eV a molecule (47% to 57% of the mean size). Their spread doesn't show this error, and how it's shared among the steps is unknown.", "That check is of clean faces. Among spectators only two values were checked, water's binding among O on Ru and CO's barrier to burning among O on Rh (with 0.44 of a layer, against the measured 0.5), and the mean absolute error was 0.18 eV (20% of the mean size) in rev-vdW-DF2, 0.33 (37%) in r²SCAN+rVV10, 0.18 (21%) in optB88-vdW and 0.27 (30%) in RPBE. These are too few for a pass.", "A lower arrangement may exist. A fragment that is no step's reactant has seldom had such a start.", "Of 161 random states and tops on covered faces, a search twice as long from another seed found one lower by over 0.1 eV for 29 (18%), by 1.12 eV at most, and only a higher one for 25. It found one for 1 of the 2 that had none.", "In 14 random cases with no spin in the narrower cells, VASP's r²SCAN+rVV10 gave the saddles' heights over their two ends within 0.008 eV of this program's on average (1.0% of their mean size), and 0.04 eV at worst."], "outcome": "On the lowest proposed path DFT found no saddle, and its start relaxed straight to the products. The top is no stationary point: DFT relaxed it with its reacting coordinates held where PET-MAD's path was highest, and with springs on any other bond within the adsorbate that was about to part.", "top_above_the_reactants_eV": {"covered": {"rev-vdW-DF2": -0.07, "r²SCAN+rVV10": 0.02, "optB88-vdW": -0.02, "RPBE": -0.08, "range": "0.10 eV, of values near zero (0.09 eV without RPBE)"}}, "top_above_the_free_molecule_eV": {"covered": {"rev-vdW-DF2": -2.05, "r²SCAN+rVV10": -2.45, "optB88-vdW": -2.09, "RPBE": 0.02, "range": "2.47 eV, 149% of their mean size (0.40 eV without RPBE)", "signs": "too near zero to tell"}}, "entrance": "PET-MAD pressed the molecule through the layer onto the slab and lifted it off in several ways, and DFT relaxed only the highest point of the lowest one or two, with the height of its centre held and springs that keep its bonds from stretching far, which can raise it. A point whose layer then moved by over 0.8 Å is passed over, so the easiest way in may be lower. It lay 5.5 Å from the slab, and at -0.21 eV against the free molecule in rev-vdW-DF2. So no clear barrier over the gas was seen, but the potential may hide one further in. The layer moved by up to 0.3 Å in that relaxation, so a point further in may lie higher.", "rates": {"about": "By transition-state theory, at kT/h over the highest in free energy of the top and the two sides, with no tunnelling, diffusion or count of equivalent paths. Where two fragments meet, a constant is per site, and is to be multiplied by both coverages. The adsorbate's atoms vibrate harmonically on a rigid slab, with imaginary modes and those under 50 cm⁻¹ raised to that, which understates the entropy of what is loosely bound. They leave out the layer's own vibrations and the entropy of its arrangements. The products apart have no energy here, so no rise to them is counted.", "°C": [200, 300, 400], "forward": {"rev-vdW-DF2_zero_point_change_to_the_top_eV": -0.06, "rev-vdW-DF2_prefactor_over_the_top_at_300_°C_per_s": "5.0e+12", "log10_rate_constant_per_s": {"rev-vdW-DF2": [13.0, 13.1, 13.1], "r²SCAN+rVV10": [13.0, 13.1, 13.1], "optB88-vdW": [13.0, 13.1, 13.1], "RPBE": [13.0, 13.1, 13.1], "range": [0.0, 0.0, 0.0], "range_without_RPBE": [0.0, 0.0, 0.0]}}, "from_the_gas": {"about": "Of an ideal gas that is trapped at every collision, and then either leaves or takes this step, on 15 sites a nm². It assumes a free way to where the path begins, which may be a ready hole in the layer, so the real chance may be orders of magnitude lower.", "collisions_per_site_and_s_at_10_Pa": [6100.0, 5600.0, 5100.0], "log10_chance_per_collision_if_the_way_in_is_free": {"rev-vdW-DF2": [0.0, 0.0, 0.0], "r²SCAN+rVV10": [0.0, 0.0, 0.0], "optB88-vdW": [0.0, 0.0, 0.0], "RPBE": [-8.0, -7.7, -7.4], "range": [8.0, 7.7, 7.4], "range_without_RPBE": [0.0, 0.0, 0.0]}}}, "in_rev-vdW-DF2": {"apart": {"Co(CO)3(NO)*": "Co to 1 Co and 1 Si; C to 1 Co; N to 2 Co; O to 1 Si"}, "along_the_path": {"top": {"eV_against_the_top_on_the_structures_mesh": 0.0, "parting_Co1–N8_Å": 2.29, "bonded": "Co to 2 Co and 1 Si; C to 1 Co (×2); N to 1 Co and 2 Si; O to 1 Co"}, "after": {"eV_against_the_top_on_the_structures_mesh": -0.33, "parting_Co1–N8_Å": 3.08, "bonded": "Co to 3 Co and 1 Si; C to 1 Co (×2); N to 1 Co and 2 Si; O to 1 Co"}}, "at_the_top": {"bonds_to_the_slab_Å": {"Co1–Co(s)": [2.53, 2.53], "Co1–Si(s)": [2.54], "C4–Co(s)": [1.95], "C6–Co(s)": [1.85], "N8–Si(s)": [1.89, 2.06], "N8–Co(s)": [1.97], "O9–Co(s)": [2.04]}, "own_bonds_Å": {"Co1–C2": 1.75, "C2–O3": 1.15, "Co1–C4": 1.94, "C4–O5": 1.19, "Co1–C6": 1.97, "C6–O7": 1.18, "Co1–N8": 2.29, "N8–O9": 1.33}, "bader_charge_e": -1.95, "bader_charges_e": {"Co1": 0.51, "C2": 0.96, "O3": -1.11, "C4": 0.63, "O5": -1.09, "C6": 0.73, "O7": -1.12, "N8": -0.92, "O9": -0.55}, "work_function_eV": {"the_layer_alone": 3.65, "with_it": 4.75}, "wavenumbers_cm-1": "27i 59 73 91 100 112 144 163 216 222 229 290 298 356 372 401 418 449 454 478 505 529 556 993 1698 1783 2005", "to_the_nearest_spectators_Å": ["C4–H(l) 2.39", "O9–H(l) 2.41", "O7–H(l) 2.56"], "structure_Å": "Co1 0.00 0.00 1.34; C2 0.45 0.33 3.00; O3 0.71 0.54 4.10; C4 0.40 -1.87 1.64; O5 0.26 -2.55 2.61; C6 -1.91 0.30 1.72; O7 -2.53 0.22 2.73; N8 0.73 2.13 0.92; O9 0.83 3.15 1.77; Co(s) 0.50 -0.04 -1.15; Si(s) -1.08 -1.60 -0.31; Co(s) -2.02 0.48 -0.11; Co(s) 1.04 -2.46 -0.10; Si(s) -0.53 2.11 -0.71; Si(s) 2.17 1.47 -0.10; Co(s) 1.03 3.75 -0.17; H(l) 2.79 -1.90 1.62; H(l) 2.87 4.44 1.70; H(l) -3.35 2.60 3.17"}}, "notes": ["The clean face's top is no saddle.", "Where a top lies below the reactants or the products, the barrier is only the rise to the higher of those."], "doubts": ["Some of these results are doubtful; see the notes after them."], "notes_on_the_results": {"doubts": ["Co(CO)3(NO)* has a pose 0.37 eV lower in rev-vdW-DF2 that counts as broken, though its Co–C distance is only 2.53 Å, so its energy depends on where a bond is taken to end.", "In rev-vdW-DF2 2 of 4 starts of Co(CO)3(NO)* didn't stay as they were. The lowest of those became Co(CO)3* + NO*, 0.44 eV below the given state, which may be short-lived.", "On PET-MAD 6 of 56 starts of Co(CO)3(NO)* broke up, so it may split where it reaches the slab, as most of those starts put it in a ready hole in the layer. Its state is only the lowest that stayed whole."]}, "run_times": ["a search for a fragment's layers with the learned potential PET-MAD (168 atoms): 3,840 s on 16 vCPUs (AMD EPYC).", "anneals by molecular dynamics, and relaxations with a learned potential, and not DFT (123 atoms): 62 s on one shared H100.", "relaxations with a learned potential, and not DFT (123 atoms): 1 s on one shared H100.", "rev-vdW-DF2 relaxation of a slab in our DFT code, 5 runs (123 atoms): 98 to 305 s each on 16 vCPUs (AMD EPYC, Intel Xeon).", "rev-vdW-DF2 single point on a slab in our DFT code, with a search for lower electronic states, 3 runs (123 to 132 atoms): 58 to 626 s each on 16 vCPUs (AMD EPYC, Intel Xeon).", "a search for a fragment's poses with the learned potential PET-MAD (105 atoms): 2,188 s on 16 vCPUs (AMD EPYC).", "a search for a step's saddles with the learned potential PET-MAD, 2 runs (105 to 132 atoms): 3,466 to 4,197 s each on 16 vCPUs (AMD EPYC).", "a search for a fragment's poses among spectators with the learned potential PET-MAD (132 atoms): 1,509 s on 16 vCPUs (Intel Xeon).", "rev-vdW-DF2 search for a saddle and its ends in our DFT code, with the learned potential PET-MAD choosing the steps (132 atoms): 1,017 s on 16 vCPUs (AMD EPYC).", "r²SCAN+rVV10 single point on a slab in our DFT code, with a search for lower electronic states, 2 runs (123 to 132 atoms): 232 to 266 s each on 16 vCPUs (Intel Xeon).", "optB88-vdW single point on a slab in our DFT code, with a search for lower electronic states, 2 runs (123 to 132 atoms): 209 to 212 s each on 16 vCPUs (Intel Xeon).", "RPBE single point on a slab in our DFT code, with a search for lower electronic states, 2 runs (123 to 132 atoms): 56 to 83 s each on 16 vCPUs (AMD EPYC, Intel Xeon).", "rev-vdW-DF2 force constants of an adsorbate by finite differences in our DFT code, 2 runs (132 atoms): 479 to 988 s each on 16 vCPUs (AMD EPYC, Intel Xeon)."]}